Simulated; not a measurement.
{"formula": "Ca2PtIrO6", "space_group": "C2/m", "property": "effective masses", "method": {"name": "r²SCAN without spin–orbit coupling or phonons, as the bare bands' conductivity masses, averaged over each edge's carriers at 300 K", "program": "The DFT code and BoltzTraP2 26.3.1"}, "notes": ["A carrier's mass is the harmonic mean over directions.", "The distance to the next band is the least at one k-point, among the states within 0.1 eV of the edge.", "The masses are averaged over magnetic domains.", "Spin–orbit coupling on its heavy atoms can change the masses markedly.", "The moments are held in their order, which a real crystal may have lost at 300 K. Another order, even of nearly the same energy, can halve or double a heavy mass.", "Values are capped at 50 mₑ. A heavier mass is only rough, and the interpolation's noise can make it far too light.", "The magnetic cell is 4 times as large as the crystal's primitive cell. That folds the bands, so the next band can be the same one, brought from another wavevector.", "The remaining notes are on the crystal's structure and ground state.", "The magnetic orders were compared without spin–orbit coupling, which is strong on Ir, and can change which is lowest.", "r²SCAN can choose the wrong magnetic order, or give one to a crystal that really has none."], "caution": "Some of these results are doubtful; see the notes after them.", "structure": {"cell": {"a": 9.856, "b": 3.161, "c": 7.297, "beta": 90.15}, "sites": [["Ca", "4i", 0.2482, 0, 0.2546], ["Pt", "2a", 0, 0, 0], ["Ir", "2c", 0, 0, 0.5], ["O", "4i", 0.0807, 0, 0.7463], ["O", "4i", 0.3712, 0, 0.9552], ["O", "4i", 0.3744, 0, 0.5511]], "relaxed_in": "r²SCAN", "starting_structure": "a calculated one from the Materials Project"}, "values": {"electron_mass_mₑ": "over 50", "electron_masses_by_direction_mₑ": {"at 2° from the normal to the ab plane": 33, "along b": 44, "at 2° from a": "over 50"}, "electron_density_of_states_mass_mₑ": 19, "effective_density_of_conduction_states_at_300_K_per_cm3": 2.1e+21, "distance_to_the_next_conduction_band_of_its_spin_eV": 0.21, "hole_mass_mₑ": 2.2, "hole_masses_by_direction_mₑ": {"at 2° from the normal to the ab plane": 1.4, "along b": 1.6, "at 2° from a": "over 50"}, "hole_density_of_states_mass_mₑ": 4.5, "effective_density_of_valence_states_at_300_K_per_cm3": 2.4e+20, "distance_to_the_next_valence_band_of_its_spin_eV": 0.39}, "ground_state": {"method": "r²SCAN", "program": "dft", "energy_above_hull_meV_per_atom": 5, "magnetic_order": "antiferromagnetic"}, "notes_on_the_results": {"notes": ["Electrons: 32.7 mₑ at 2° from the normal to the ab plane, 44.0 along b and 280 at 2° from a, with a harmonic mean of 53. Their density-of-states mass, with all bands and valleys, is 18.9 mₑ. At the edge's own wavevector, the next band of its spin lies 0.26 eV higher. Among the states within 0.1 eV of the edge, that vertical distance falls to about 0.21 eV.", "Holes: 1.35 mₑ at 2° from the normal to the ab plane, 1.64 along b and 54 at 2° from a, with a harmonic mean of 2.19. Their density-of-states mass, with all bands and valleys, is 4.46 mₑ. At the edge's own wavevector, the next band of its spin lies 0.61 eV lower. Among the states within 0.1 eV of the edge, that vertical distance falls to about 0.39 eV.", "The gap of these bands, 0.28 eV, is well under HSE06's, 1.51, but HSE06 can overstate the gaps of such compounds, so either may be the nearer.", "The real crystal may be a metal, without these band edges.", "The remaining notes are on the crystal's structure and ground state.", "The ground state's band edges weren't searched for again with spin–orbit coupling, so its gap with that may be too wide.", "Without a U, the gap in r²SCAN of a compound with moments on an open d shell can be several times too narrow."], "on_the_method": {"known_error": "We have no test on magnets or on bands as narrow as its electrons', whose masses depend strongly on the functional, and whose real carriers often hop as small polarons."}}, "run_times": {"this_property": ["r²SCAN single point with band energies, 6 runs (40 atoms, 200 k-points, spin-polarised): from 2.0 min (bands at 2 k-points) to 6.1 min (bands at 304 k-points) on 16 vCPUs (AMD EPYC), summing to 26 min.", "BoltzTraP2, band interpolation and Boltzmann transport (40 atoms, 8 bands, 601 irreducible k-points): 6 s on 4 vCPUs (AMD EPYC).", "Together these used 7.1 vCPU-hours."]}}